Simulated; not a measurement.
{"formula": "TaNiS3", "space_group": "P2_1/m", "property": "orbital make-up of the electronic states", "method": {"name": "r²SCAN+rVV10, with Löwdin's projections of the states", "program": "our DFT code", "known_error": "In our tests on 61 crystals, our DFT code and VASP agreed within 0.05 eV on a centre and 1 point on a share nine times in ten, but another choice of orbitals often changes a share by 10 to 60% of itself, and typically moves a centre by 0.1 eV, or by 0.3 for an early metal's d and 0.7 for a metal's p."}, "notes": ["Our DFT code projects the states on free atoms' orbitals, made orthogonal by Löwdin's method, and our own script averages over energy, so counts and shares are approximate.", "A shell's centre is the mean energy of the middle 80% of its filled states, over all its element's atoms, and its marks are the means around their 10% and 90% points. Its count includes its share of the bonds, so a formally empty shell has one too.", "Energies are from the Fermi level, and states are counted down to −12 eV, or −17 for Ta 5d and S 3p. A shell may have gaps between its marks, so its centre is a mean and needn't be a level. Weight in a distant band can pull a mark far out, and the centre too.", "Densities of states are of both spins, and are converged to about 5%, except beside narrow peaks and in dips. Those at the Fermi level are averaged over about 0.1 eV, so beside a steep edge they take in its tail.", "The rest of the states lies in shells that aren't named, such as most elements' outer s, or in no orbital, as between the atoms. Most metals' empty p shells aren't projected on, so their neighbours' counts and shares take in part of that weight.", "These states are calculated without spin–orbit coupling, which would split Ta 5d."], "structure": {"cell": {"a": 5.818, "b": 3.358, "c": 9.8, "beta": 99.18}, "sites": [["Ni", "2e", 0.1744, 0.25, 0.2622], ["Ta", "2e", 0.4948, 0.25, 0.8107], ["S", "2e", 0.2699, 0.25, 0.0466], ["S", "2e", 0.6753, 0.25, 0.6153], ["S", "2e", 0.7972, 0.25, 0.269]], "relaxed_in": "r²SCAN+rVV10", "starting_structure": "a calculated one from the Alexandria database"}, "values": {"filled_shells": {"Ni 3d": {"electrons_per_atom": 8.7, "centre_eV": -2.03, "lower_mark_eV": -4.3, "upper_mark_eV": -0.5}, "Ta 5d": {"electrons_per_atom": 3.8, "centre_eV": null, "lower_mark_eV": null, "upper_mark_eV": -0.9}, "S 3p": {"electrons_per_atom": 4.5, "centre_eV": -3.76, "lower_mark_eV": -5.9, "upper_mark_eV": -1.1}}, "states_at_the_fermi_level_per_eV_per_atom": 0.43, "mean_states_per_eV_per_atom_in_ranges_from_the_fermi_level": {"−1.5 to 0 eV": 0.83, "−0.3 to 0 eV": 0.49, "0 to 0.3 eV": 0.41, "0 to 1.5 eV": 0.26}, "shares_at_the_fermi_level_percent": {"Ni 3d": 44, "S 3p": 37, "Ta 5d": 14, "the rest": 4}, "states_at_the_fermi_level_per_eV_per_atom_of_its_element": {"Ni 3d": 0.96, "Ta 5d": 0.31, "S 3p": 0.27}}, "ground_state": {"method": "r²SCAN+rVV10", "program": "our DFT code", "energy_above_hull_meV_per_atom": 105, "magnetic_order": "none"}, "notes_on_the_results": {"notes": ["Part of Ta 5d lies far down, among the s bands, which pull its lower mark down to −10.3 eV, and can pull its centre too, which comes out at −3.93 eV, so neither is given as a value.", "Within 1.5 eV of the Fermi level the density of states, per eV and atom and averaged over about 0.1 eV, is highest (1.14) at the lower end of that range. Within 1.5 eV of the Fermi level it is lowest (0.14) at +0.75 eV."]}, "run_times": {"this_property": ["Our DFT code, r²SCAN+rVV10 single point with density of states (10 atoms, 264 k-points, 1,680-point k-mesh for the density of states): 39 s on 16 vCPUs (AMD EPYC)."]}}